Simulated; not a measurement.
{"formula": "LiNbO2", "space_group": "P6_3/mmc", "property": "Seebeck coefficient against doping and temperature", "of": {"carriers": "holes"}, "method": {"name": "Boltzmann equation at a constant relaxation time, on r²SCAN's bands with spin–orbit coupling", "program": "The DFT code and BoltzTraP2 26.3.1", "known_error": "In our only tests with gaps over 1 eV in r²SCAN, on three oxides and TiCoSb, whose gaps reach 2.2 eV, it fell short of all 14 measured coefficients, typically by a third. Our checks add no k-points between the lines that a note describes, so a value can occasionally be off by several times what they show, above all where many bands cross near an edge, as in a supercell."}, "notes": ["Each mass is that of one parabolic band with as many holes and the same conductivity or Seebeck coefficient.", "The values without an axis are for grains of all orientations side by side.", "While one sign of carrier conducts, the coefficient depends on how the relaxation time changes with energy, and not on its length. The second set of values has scattering in proportion to the density of states, which in doped crystals missed measurements by more, nearly always falling short, and sometimes had the wrong sign.", "The highest power factor is sought among the dopings of 10¹⁷ to 10²¹ per cm³ that give the coefficient the carriers' own sign, and leave the Fermi level within 0.5 eV of the gap.", "Doping only moves the Fermi level in the static crystal's bands, which is crude at 10²¹ per cm³. Phonon drag and polarons are left out, and whether the crystal can be so doped or so heated isn't calculated.", "The remaining notes are on the crystal's structure and ground state.", "The gap in r²SCAN is typically 20 to 30% too narrow, by our tests."], "values": {"net_doping_per_cm3": [1e+18, 1e+19, 1e+20, 1e+21], "seebeck_coefficient_microvolt_per_K": {"300 K": [464, 270, 106, 27], "600 K": [559, 362, 177, 58], "900 K": [618, 420, 230, 94]}, "seebeck_coefficient_with_scattering_by_density_of_states_microvolt_per_K": {"300 K": [414, 222, 69, -8], "600 K": [502, 306, 125, 0], "900 K": [553, 355, 166, 17]}, "seebeck_coefficient_by_axis_microvolt_per_K": {"a": {"300 K": [464, 270, 106, 29], "600 K": [560, 363, 179, 63], "900 K": [620, 423, 234, 99]}, "c": {"300 K": [464, 270, null, null], "600 K": [null, null, null, null], "900 K": [null, null, null, null]}}, "conductivity_over_relaxation_time_1e18_per_ohm_m_s": {"300 K": [0.039, 0.39, 3.7, 26], "600 K": [0.036, 0.36, 3.5, 25], "900 K": [0.033, 0.33, 3.1, 23]}, "conductivity_over_relaxation_time_by_axis_1e18_per_ohm_m_s": {"a": {"300 K": [0.052, 0.52, 4.9, 35], "600 K": [0.048, 0.48, 4.6, 34], "900 K": [0.044, 0.44, 4.2, 33]}, "c": {"300 K": [0.014, 0.14, null, null], "600 K": [null, null, null, null], "900 K": [null, null, null, null]}}, "undoped_seebeck_coefficient_microvolt_per_K": {"900 K": 550}, "undoped_seebeck_coefficient_with_scattering_by_density_of_states_microvolt_per_K": {"900 K": 981}, "undoped_seebeck_coefficient_by_axis_microvolt_per_K": {"a": {"900 K": 535}, "c": {"900 K": null}}, "undoped_conductivity_over_relaxation_time_1e18_per_ohm_m_s": {"900 K": 0.00015}, "undoped_conductivity_over_relaxation_time_by_axis_1e18_per_ohm_m_s": {"a": {"900 K": 0.0002}, "c": {"900 K": null}}, "undoped_carriers_of_each_sign_per_cm3": {"900 K": 3500000000000000.0}, "fermi_level_below_the_valence_band_top_eV": {"300 K": [-0.07, -0.01, 0.09, 0.36], "600 K": [-0.21, -0.08, 0.06, 0.34], "900 K": [-0.36, -0.18, 0.01, 0.32]}, "conductivity_mass_in_electron_masses": {"300 K": [0.72, 0.72, 0.77, 1.1], "600 K": [0.78, 0.78, 0.82, 1.1], "900 K": [0.86, 0.86, 0.9, 1.2]}, "seebeck_mass_in_electron_masses": {"300 K": [0.8, 0.8, 0.83, 0.9], "600 K": [0.83, 0.83, 0.85, 0.98], "900 K": [0.87, 0.87, 0.89, 1.1]}, "highest_power_factor_over_relaxation_time_1e10_W_per_m_K2_s": {"300 K": 4.2, "600 K": 11, "900 K": 20}, "doping_at_that_power_factor_per_cm3": {"300 K": 7e+19, "600 K": 2e+20, "900 K": 4e+20}, "seebeck_coefficient_at_that_power_factor_microvolt_per_K": {"300 K": 131, "600 K": 140, "900 K": 131}, "gap_of_these_bands_eV": 1.79}, "structure": {"cell": {"a": 2.903, "c": 10.436}, "sites": [["Li", "2a", 0, 0, 0], ["Nb", "2c", "1/3", "2/3", 0.25], ["O", "4f", "1/3", "2/3", 0.6232]], "relaxed_in": "r²SCAN", "starting_structure": "a measured one from the Crystallography Open Database"}, "ground_state": {"method": "r²SCAN", "program": "dft", "energy_above_hull_meV_per_atom": 0, "magnetic_order": "none"}, "notes_on_the_results": {"notes": ["The bands have a gap of 1.79 eV, against a gap of 1.84 eV without spin–orbit coupling.", "Within 0.3 eV of their top, the valence bands have maxima at Γ (one valley).", "The sums count the calculated bands' states within 1.2 eV of the band edges, with BoltzTraP2's limit on the Fermi function's argument (fd._FD_XMAX) set to 60. For the second set, our script finds the mean squared velocity at each energy in bins of 0.005 meV, on up to eight randomly shifted k-meshes.", "BoltzTraP2 interpolated the bands from 150 k-points that symmetry leaves distinct, and misses further points near the edges by about 2 meV. The crystal's lattice planes lie up to 10.4 Å apart, so each k-point near a band edge was put on a line of 16 across the zone, at right angles to those planes. As a check, the sums were repeated with lines of half as many, and with a Fourier series that is smoother from one line to the next, each time with other random shifts. That changes the given tables of Seebeck coefficients and conductivities by 5% or less, with a coefficient's size taken as at least 86 μV/K and at most 500. Any that it changes by over 5%, or doesn't give, is null, as is an axis's coefficient wherever its conductivity is. So is any mass or power factor that rests on one, or itself changes by over 10%, or whose best doping isn't settled.", "The undoped values hang on the gap, and the coefficient above all on the assumption that electrons and holes have the same relaxation time. At 900 K they hold only for a perfect crystal, since a real one's defects can outnumber so few carriers. At 300 and 600 K so few carriers cross the gap that they aren't given."]}, "run_times": {"this_property": ["r²SCAN+SOC single point with band energies (8 atoms, 192 k-points, bands at 63 k-points): 12 s on 16 vCPUs (AMD EPYC).", "r²SCAN+SOC single point with band energies, 2 runs (8 atoms, 192 k-points): 14 s (bands at 31 k-points) and 66 s (bands at 86 k-points) on 4 vCPUs.", "BoltzTraP2, band interpolation and Boltzmann transport, 3 runs (8 atoms, 6 bands): from 22 s (94 irreducible k-points) to 27 s (150 irreducible k-points) on 4 vCPUs (AMD EPYC), summing to 75 s.", "BoltzTraP2, band interpolation and search for valleys (8 atoms, 6 bands, 70 irreducible k-points): 4 s on 4 vCPUs (Intel Xeon).", "Together these used 14 vCPU-minutes."]}}